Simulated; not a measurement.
{"formula": "SnS", "space_group": "Pnma", "property": "point defect", "of": {"defect": "Sn on S's site"}, "method": {"name": "r²SCAN+rVV10 supercell at one k-point, searched from several starting structures in PBEsol, corrected for its size, and set against HSE06's band edges", "program": "VASP 6.6.1, with our DFT code for the band edges and the permittivity, and pydefect 0.10.1 for the correction", "known_error": "This sort of defect wasn't checked systematically, but donors' levels deeper than 0.1 eV were 0.4 eV from measured ones on average, and anion vacancies' 0.6 eV; formation energies were 0.5 eV off for Schottky and Frenkel pairs, nearly all in halides, and a like calculation of neutral oxygen vacancies was 0.8 eV off."}, "notes": ["Charges from +4 to −2 were calculated, in a supercell of 48 atoms whose images lie 9.7 Å apart. There, at one mean-value k-point, away from Γ, VASP relaxed 23 defect structures with PBEsol, and then, with r²SCAN+rVV10, the best at each charge that the defect held. A relaxation stops, often at its first step in the second functional, once it is predicted to gain under 4 meV more in the first or 8 meV in the second, and that gain is counted. One that runs out of steps may have up to 50 meV left. The size correction (after Kumagai and Oba) uses a static permittivity of 23 to 33 by axis."], "caution": "Some of these results are doubtful; see the notes after them.", "values": {"host_band_gap_eV": 1.18, "stable_charges": [4, 1, 0, -1, -2], "further_charges_may_be_stable": true, "transition_levels": [{"charges": "+4/+1", "above_valence_band_eV": 0.2, "below_conduction_band_eV": 0.98}, {"charges": "+1/0", "above_valence_band_eV": 0.24, "below_conduction_band_eV": 0.94}, {"charges": "0/-1", "above_valence_band_eV": 0.66, "below_conduction_band_eV": 0.52}, {"charges": "-1/-2", "above_valence_band_eV": 0.8, "below_conduction_band_eV": 0.38}], "formation_energy_with_fermi_level_at_valence_band_top_eV": {"+4": 0.69, "+3": 1.18, "+2": 1.17, "+1": 1.28, "0": 1.52, "-1": 2.18, "-2": 2.98}, "formation_energy_with_fermi_level_in_mid_gap_eV": 1.52, "growth_for_these_energies": {"favours_the_defect": "most", "chemical_potentials_from_elements_at_0_K_eV": {"Sn": 0.0, "S": -1.04}, "in_equilibrium_with": ["elemental Sn"]}, "opposite_growth": {"chemical_potentials_from_elements_at_0_K_eV": {"Sn": -0.52, "S": -0.53}, "in_equilibrium_with": ["solid Sn₂S₃ from the Materials Project"], "adds_to_formation_energy_eV": 1.04}, "unpaired_electrons": {"+4": 0, "+1": 1, "0": 0, "-1": 1, "-2": 0}, "capture_of_a_carrier": {"charge_before": -1, "captures": "hole", "zero_phonon_line_eV": 0.66, "relaxation_energy_eV": 0.22, "mean_phonon_energy_meV": 19, "huang_rhys_factor": 11.5, "classical_barrier_to_nonradiative_capture_eV": 0.22, "emission_peak_if_radiative_eV": 0.44, "emission_width_at_300_K_eV": 0.26}}, "structure": {"cell": {"a": 11.176, "b": 3.956, "c": 4.444}, "sites": [["Sn", "4c", 0.1186, 0.25, 0.1289], ["S", "4c", 0.3501, 0.25, 0.0154]], "relaxed_in": "r²SCAN+rVV10", "starting_structure": "a measured one from the Crystallography Open Database"}, "ground_state": {"method": "r²SCAN+rVV10", "program": "our DFT code", "energy_above_hull_meV_per_atom": 0, "magnetic_order": "none"}, "notes_on_the_results": {"notes": ["Aligned by the mean electrostatic potential, HSE06's valence-band top lies 0.15 eV below r²SCAN+rVV10's, and its conduction-band bottom 0.05 eV above r²SCAN+rVV10's, whose gap is 0.98 eV with the supercell's settings. These values leave out spin–orbit coupling, which narrows the ground state's gap by 0.02 eV. Unless it is said below, a deep level stays put while those edges move, so its depth changes by that edge's shift.", "The level (+4/+1) takes more than one electron at once (negative U), and there the charge +3 lies 0.29 eV higher and +2 lies 0.08 eV higher.", "At a charge of −2, it has 6 Sn at 2.84 to 3.17 Å, where S had 3 Sn at 2.64 Å. At a charge of −1, with one unpaired electron, it has 6 Sn at 2.86 to 3.19 Å, where S had 4 Sn at 2.64 to 3.39 Å. At a charge of 0, it has 6 Sn at 2.87 to 3.20 Å, where S had 4 Sn at 2.64 to 3.39 Å. At a charge of +1, with one unpaired electron and 43% of the atoms' spin on two Sn, it has 6 Sn at 2.94 to 3.15 Å, where S had 3 Sn at 2.64 Å, and lies 0.3 Å off the site. At a charge of +4, it has 2 S at 2.61 to 2.75 Å and 3 Sn at 2.99 to 3.10 Å, where S had 3 Sn at 2.64 Å, and lies 1.7 Å off the site.", "At a charge of −1 the defect can capture a hole from the valence-band top, which frees 0.66 eV. The atoms then move, by 4.3 amu^½ Å in mass-weighted distance, and give 0.22 eV to phonons, so the emission peaks at 0.44 eV. Of that relaxation, 0.07 eV is the correction for the cell's size, mostly for the ions' polarisation beyond it. The motion and its forces are only those within the cell. By the forces that set off that motion, the phonons' mean energy is 19 meV, and so the Huang–Rhys factor is 12. That makes the band 0.15 eV wide at half its height in the cold, and 0.26 eV at 300 K. The two states' parabolas cross 0.22 eV up, which is the classical barrier to capture without light. Any error in HSE06's gap passes into these energies. Stiff modes rule the phonons' mean energy, so the Huang–Rhys factor is a lower bound. In our tests in GaN, this method's emission peaks were 0.15 to 0.9 eV too low.", "That near the valence-band top, and at so high a charge, (+4/+1) may not lie in the gap at all, given the error of the correction for the cell's size.", "The charge −1 is stable by only 0.07 eV, which is within this method's error, so it may not be stable at all. No charge more positive than +4 was calculated, though it may reach one, so a level may be missing, and the formation energy too high. Only the nearest neighbours are listed, so longer bonds may be left out.", "The remaining notes are on the crystal's structure and ground state.", "At its size, the gap in r²SCAN+rVV10 is typically 20 to 40% too narrow, by our tests, and can be under half the real one."]}, "run_times": {"this_property": ["Our DFT code, r²SCAN single point, 2 runs (8 atoms): 4 s (50 k-points) and 9 s (210 k-points) on 4 vCPUs (Intel Xeon 6975P-C).", "Our DFT code, r²SCAN single point with band energies, 5 runs (8 atoms): from 5 s (50 k-points, bands at 6 k-points) to 11 s (50 k-points, bands at 35 k-points) on 4 vCPUs, summing to 38 s.", "Our DFT code, HSE06 single point with band energies (8 atoms, 72 k-points, bands at 8 k-points): 2.0 min on 16 vCPUs (AMD EPYC).", "Our DFT code, r²SCAN DFPT Γ-point phonons, permittivity and Born charges with their ground state (8 atoms, 120 k-points, 360-point k-mesh for the density and further k-points of its own for the field's response): 6.5 min on 4 vCPUs (Intel Xeon Platinum 8488C).", "pydefect, finite-size charge corrections, 26 runs: 2 to 3 s each on 4 vCPUs (AMD EPYC), summing to 59 s.", "Its runs, timed or not, include those on the perfect crystal, and any on an element, but not those behind its hull of competing phases."]}}